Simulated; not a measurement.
{"formula": "Al2CrO5", "space_group": "C2/c", "property": "lattice thermal conductivity", "of": {"temperature_K": 600}, "method": {"name": "the phonons' Boltzmann equation with three-phonon, four-phonon and isotope scattering but none by spins, and wave-like tunnelling between branches, on forces from r²SCAN+U", "program": "The DFT code, phono3py 4.13 and FourPhonon 1.3, with our own scripts for the force constants", "known_error": "In our test of r²SCAN near 300 K on 44 crystals that are bonded in three dimensions, it lay typically 13% above single crystals' measured values and 50% above polycrystals', and one in ten was off by a factor of 2. None of those was a metal or a magnet, or held hydrogen."}, "notes": ["The crystal is taken as perfectly ordered, and any mixing of its elements on one kind of site, as in a solid solution, would usually lower the conductivity, and greatly if their masses differ widely.", "The conductivity is a mean over directions, for the perfect lattice as it is at 0 K, whether or not that survives to this temperature.", "The force constants were fitted to the forces in 86 randomly displaced supercells, with Born charges found by perturbation theory with PBEsol+U, on the crystal as relaxed in that, with a U of 2.8 eV on Cr.", "The forces are those of the ferromagnetic state that was calculated, at 0 K. Heat that the spins carry is left out, and so is their scattering of phonons. That scattering would lower the lattice's part, above all where the spins are disordered. In our test at 300 K, MnF₂, MnO and MnTe, and NiO and Fe₂O₃ with a U, came out at 0.7 to 1.4 times their measured conductivities, but Cr₂O₃ at 3.4 times.", "The strongest bonds set the cubic forces' share, which says little of a loosely held atom.", "The carriers' medians are weighted by the heat that each mode carries, and that of the free path needn't be the product of the other two. These medians follow whichever modes still carry the heat, so more scattering can raise them.", "Branches are counted from the lowest at each wavevector.", "The phonons' mesh has 450 wavevectors, and a listed mode's share of the heat is that of all its equivalent wavevectors together. The modes nearest Γ also stand for the longer waves that the mesh misses, so their shares, and those of the lowest frequencies, depend on the mesh.", "Tunnelling between branches is in the conductivity, and is left out of the shares of the heat and of the medians.", "An element's sites are numbered in the order in which the structure lists them.", "The heat capacity and the diffusivity too are the vibrations' alone.", "Wavevectors q are in the reciprocal axes of the conventional cell.", "The remaining notes are on the crystal's structure and ground state.", "r²SCAN+U can choose the wrong magnetic order, or give one to a crystal that really has none."], "caution": "The crystal's structure or ground state is in some doubt; see the notes after the results.", "values": {"conductivity_W_per_m_K": 7.3, "conductivity_by_axis_W_per_m_K": {"a": 6.6, "b": 6.8, "c": 7.8}, "principal_conductivities_W_per_m_K": [6.5, 6.8, 8.5], "isotopically_pure_conductivity_W_per_m_K": 7.3, "conductivity_in_100_nm_grains_W_per_m_K": 5.8, "conductivity_by_axis_within_one_100_nm_grain_W_per_m_K": {"a": 5.0, "b": 5.5, "c": 6.4}, "frequency_below_which_heat_is_carried_in_100_nm_grains_cm-1": {"50%": 146, "90%": 400}, "percent_of_heat_by_the_lowest_three_branches_in_100_nm_grains": 68, "lattice_thermal_diffusivity_mm2_per_s": 1.8, "isochoric_heat_capacity_MJ_per_m3_K": 4.07, "heat_carriers": {"median_free_path_nm": 15, "median_speed_km_per_s": 5.0, "median_lifetime_ps": 2.6, "percent_of_heat_capacity_that_carries_half_the_heat": 0.69}, "frequency_below_which_heat_is_carried_cm-1": {"50%": 120, "90%": 361}, "percent_of_heat_by_frequency_cm-1": {"0 to 50": 9, "50 to 100": 28, "100 to 150": 25, "150 to 200": 14, "200 to 250": 6, "250 to 300": 4, "300 to 350": 3, "350 to 400": 3, "400 to 450": 2, "450 to 500": 2, "over 500": 4}, "percent_of_heat_by_branch": {"1": 26, "2": 26, "3": 23, "4": 4, "5": 3, "6": 1, "7 to 48": 17}, "modes_that_carry_the_most_heat": [{"branch": 1, "at": "q = (1/5, 0, 0)", "equivalent_wavevectors": 2, "frequency_cm-1": 37, "speed_km_per_s": 4.8, "lifetime_ps": 60, "percent_of_heat": 4.4}, {"branch": 1, "at": "q = (1/5, 1/9, −1/5)", "equivalent_wavevectors": 4, "frequency_cm-1": 69, "speed_km_per_s": 5.1, "lifetime_ps": 17, "percent_of_heat": 3.0}, {"branch": 3, "at": "q = (1/5, 0, 0)", "equivalent_wavevectors": 2, "frequency_cm-1": 76, "speed_km_per_s": 9.9, "lifetime_ps": 8.6, "percent_of_heat": 2.7}, {"branch": 2, "at": "q = (1/5, 0, −1/5)", "equivalent_wavevectors": 2, "frequency_cm-1": 56, "speed_km_per_s": 5.2, "lifetime_ps": 22, "percent_of_heat": 2.6}, {"branch": 3, "at": "q = (0, 0, 1/5)", "equivalent_wavevectors": 2, "frequency_cm-1": 106, "speed_km_per_s": 9.7, "lifetime_ps": 6.2, "percent_of_heat": 2.5}, {"branch": 2, "at": "q = (0, 1/9, 0)", "equivalent_wavevectors": 2, "frequency_cm-1": 44, "speed_km_per_s": 5.8, "lifetime_ps": 23, "percent_of_heat": 2.5}, {"branch": 3, "at": "q = (0, 1/9, 0)", "equivalent_wavevectors": 2, "frequency_cm-1": 77, "speed_km_per_s": 10, "lifetime_ps": 7.0, "percent_of_heat": 2.3}, {"branch": 3, "at": "q = (1/5, 1/9, 0)", "equivalent_wavevectors": 4, "frequency_cm-1": 106, "speed_km_per_s": 9.5, "lifetime_ps": 4.2, "percent_of_heat": 2.2}], "heat_capacity_weighted_anharmonic_linewidth_percent_of_frequency": 2.7, "cubic_forces_at_classical_thermal_displacements_percent_of_harmonic": 17, "four_phonon_percent_of_heat_carrying_phonons_scattering": 8, "tunnelling_percent_of_conductivity": 15}, "structure": {"cell": {"a": 9.45, "b": 4.896, "c": 6.751, "beta": 111.66}, "sites": [["Al", "8f", 0.1286, 0.4882, 0.2156], ["Cr", "4a", 0, 0, 0], ["O", "4e", 0, 0.8012, 0.25], ["O", "8f", 0.0843, 0.3472, 0.4467], ["O", "8f", 0.1882, 0.1505, 0.1543]], "relaxed_in": "r²SCAN+U (U = 1 eV on Cr)", "starting_structure": "a calculated one from the Alexandria database"}, "ground_state": {"method": "r²SCAN+U", "program": "dft", "energy_above_hull_meV_per_atom": 50, "magnetic_order": "ferromagnetic", "kind_of_order_is_decided_in_this_method": false}, "notes_on_the_results": {"notes": ["The direction of the lowest principal value lies 15° from a.", "The conductivity would be 8% higher without four-phonon scattering, and unchanged in the relaxation-time approximation.", "Our own correction for the longest sound waves, which phono3py's mesh samples poorly, gives 13% of the conductivity.", "The grains' walls are taken to scatter every phonon. The conductivity in grains includes 1.1 W/(m K) of tunnelling, which was calculated again with the walls' scattering added to the modes' widths. The values by axis within one grain include tunnelling.", "Tunnelling isn't calculated again for the mean values without four-phonon scattering and with one isotope of each element, but is held at 1.1 W/(m K).", "By the fitted force constants, the lowest optical mode at Γ is 183 cm⁻¹, with 72% of its kinetic energy on Cr, 16% on Al and 11% on O; and the lowest mode of the waves that double the cell, at the zone-boundary point q = (1, 0, 0), is 112 cm⁻¹, moving the atoms mostly along c, with 61% of its kinetic energy on Cr, 21% on O (12% on O2) and 18% on Al. A mode can be low because its atoms are heavy, so these shares needn't show which atom is held most loosely.", "A separate calculation of its harmonic spectrum, by frozen waves, found no imaginary mode at its own wavevectors.", "The remaining notes are on the crystal's structure and ground state.", "The magnetic order is undecided, since the lowest states are too close to rank with confidence.", "The gap depends on the order: in r²SCAN+U and on the same k-points, another state, with opposed spins and no net moment, has a gap that is 0.25 eV wider.", "In our tests on oxides of tetravalent or pentavalent Cr, so narrow a gap in r²SCAN with a U was typically a quarter of HSE06's. So it may be several times too narrow, though the only one that we could set against measurement was too wide."]}, "run_times": {"this_property": ["Drawing of randomly displaced supercells: 2 s on 4 vCPUs (AMD EPYC).", "r²SCAN+U single point, 90 runs (spin-polarised): from 15 s (48 atoms, 18 k-points) to 76 s (80 atoms, 24 k-points) on 16 vCPUs (AMD EPYC), summing to 44 min.", "PBEsol+U single point, 4 runs (16 atoms, spin-polarised): from 8 s (45 k-points, light settings) to 11 s (72 k-points) on 4 vCPUs (AMD EPYC), summing to 39 s.", "PBEsol+U single point, 2 runs (16 atoms, spin-polarised): 12 s (360 k-points) and 13 s (288 k-points) on 16 vCPUs (AMD EPYC).", "PBEsol+U search for the lowest filling of the orbitals, 2 runs (16 atoms, 18 k-points, spin-polarised, light settings): 5 to 23 s each on 4 vCPUs (AMD EPYC).", "PBEsol+U relaxation (16 atoms, 135 k-points, spin-polarised, 5 steps): 11 s on 16 vCPUs (AMD EPYC).", "PBEsol+U single point with band energies, 3 runs (16 atoms, 288 k-points, spin-polarised): from 10 s (bands at 45 k-points) to 19 s (bands at 254 k-points) on 16 vCPUs (AMD EPYC), summing to 40 s.", "PBEsol+U DFPT permittivity and Born charges with their ground state (16 atoms, 288 k-points, further k-points of its own for the field's response, spin-polarised): 75 s on 16 vCPUs (AMD EPYC).", "phono3py and FourPhonon, phonon Boltzmann transport with three-phonon scattering and randomly sampled four-phonon processes, after a fit of force constants to given forces (16 atoms, 450 three-phonon q-points): 7.1 min on 16 vCPUs (AMD EPYC).", "Together these used 14 vCPU-hours."]}}